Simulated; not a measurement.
{"series": "Guests put into the same voids of amorphous TiN, in which only the guest changes", "guest": "B", "host": "amorphous TiN", "what": "One extra B atom, put in turn into each cell's roomiest void and the roomiest that lies 4.5 Å or more from that, and the lowest way that was found out of the place in which it comes to rest. That can be the site of a host atom, which it has pushed away. These are single hops, often uphill or with neighbours moving too, and not a path across the film.", "method": "Plane-wave PAW DFT in our DFT code, in neutral cells at the host's own lattice, with a Gaussian smearing of 0.1 eV and no vibrational terms. r²SCAN relaxed the atoms to about 0.025 eV/Å, and ran climbing-image elastic bands to 0.06, at the one k-point (¼, ¼, ¼) and without the program's default test that a top has only one unstable direction. Its energies are single points with a search for lower electronic states, on a shifted 2×2×2 mesh, with a smooth cutoff centred on 510 eV, and are extrapolated to no smearing. PBEsol and RPBE have the same structures, scaled to the host's volume in that functional, with no relaxation or search of their own, so a very low barrier can come out negative. They start from r²SCAN's state, or for a foreign guest from V to Ni afresh, with a moment on it.", "search": "The learned potential PET-MAD-S 1.6 let the guest fall, up to six times, to any lower state that it found within 2 Å or behind a barrier under 0.3 eV. It then pulled it in up to 16 directions until it rested in a well 2 Å or more away, and relaxed up to six of those paths. r²SCAN ran up to four of the lowest. From r²SCAN's start, another learned potential then made bands to up to 32 points around the guest, and r²SCAN ran up to three of the lowest. Where r²SCAN met a lower start, both searches proposed again from there, for up to six rounds in all. r²SCAN's lowest band from the last start that moves the guest 1.8 Å or more is given, with any that ends in a well preferred.", "definitions": "The solution energy is the cell's with the guest, less the host's and that of an atom of the guest's element. Where the host relaxed to a lower state once the guest was taken out, that state is the reference (host_settled_by_eV). The barrier is the path's top over its start, and the top over the element is the sum of those two. Any settling of the glass along the path counts in its top and end. Where the guest's resting place includes the chief moves of a still lower state, which the same cell reached once a guest was taken out in another run, that one is the reference (host_settled_in_another_run_by_eV). An element's reference is its crystal, relaxed in each functional: α-rhombohedral B. A rate is (kT/h) exp(−barrier/kT), with that prefactor assumed, for a guest that is already at the start. It ignores the hop back, and so is no rate of diffusion. Neighbours lie within 0.45 Å of the sum of the two covalent radii. Charges and volumes are Bader's, and are null where the program warned of unstable basins at or beside the guest, and for Be, whose charges proved erratic. Moments are Hirshfeld's, and in a host that is otherwise no magnet a small one on the cell alone may be an artefact. atoms_near lists those within 3.6 Å of the guest, by their x, y and z from it in Å. band is at the one k-point, and gives each image's distance of the guest from its start in Å, and its energy in eV. Of the other bands, an unfinished one was usually stopped as too high, so its top is no saddle, and one to no well ends under 0.05 eV below its top. band's_warnings are the program's own codes. estimated_change_at_a_relaxed_volume_eV comes from the pressures and the bulk modulus, and isn't included in any value.", "lab_check": "This missed its check. It rests on three loose measurements of Cu's activation energy, with a mark of 25% on average. The last probably includes the energy of solution, and our mean top over the element is 58% under it. We found no value that we could use for amorphous Ta–N, Ta–Si–N, Ti–Si–N, W–N or a carbide. In 32 scored cases in metallic glasses the same barrier was on average 53% off, and too low in all. So these single hops' barriers and rates shouldn't be taken for those of long-range diffusion. No solution energy was checked.", "known_errors": "Sites differ, so in nitrides and carbides a case's mean solution energy has a standard error of about 0.24 eV (34% of its typical size), and its mean barrier one of 0.23 eV (18%). In other hosts those are 0.16 eV (26%) and 0.18 eV (16%). A missed path leaves a barrier too high, and a missed site leaves a solution energy too high and usually its barrier too low. A settling of the glass that no run exposed counts as binding, and leaves a solution energy too low. The later rounds of the search lowered the first round's top by over 0.1 eV in 161 of 791 voids. In 5% of hops the motion across the top is chiefly the host's, so the barrier of the guest's own step may differ. In 15 cases, a search twice as hard from another seed moved 90 solution energies by a mean of 0.24 eV (31% of their mean size): 22 down and 14 up by over 0.1 eV, and at worst by 2.0. It moved 88 barriers by a mean of 0.29 eV (22% of their mean size): 22 down and 24 up by over 0.1 eV, and at worst by 2.5. It moved those 15 cases' mean barriers by a mean of 0.16 eV (12% of their mean size). Going from the one k-point to the mesh moved 1309 barriers of voids and vacancies by a mean of 0.05 eV (5% of their mean size), and a 3×3×3 mesh then moved 16 voids' barriers by a mean of 0.02 eV (1% of their mean size). VASP's r²SCAN, on the same structures, differed from 23 barriers by a mean of 0.005 eV (0.5% of their mean size). The test of a top's order left 13 voids' barriers unchanged, 12 of them in metallic glasses. Three more, in trial cells of nitrides, gave no comparison, as the repeat found a lower start. No larger cell was tried.", "the_host": {"cells": "2 periodic cells with no surface, chosen from four or five for a low energy and no strong Bragg peak, though so small a cell can be partly ordered or demixed. Learned potentials quenched them from the melt (PET-MAD-S 1.6 at about 700 and 2000 K/ps), with springs to keep hot anions from pairing. The learned PET-MAD-S 1.6 annealed each briefly and kept whichever of 340 or more local disturbances, swaps of unlike atoms among them, lowered it, and r²SCAN relaxed it to about zero stress. Such a glass can still settle further, and a deposited film can be more porous, less pure or crystalline.", "atoms_in_a_cell": {"N": 60, "Ti": 60}, "in_r²SCAN_without_spin": {"density_g_cm3": 4.77, "one_cell's_rough_bulk_modulus_GPa": 200, "states_at_the_Fermi_level_per_eV_and_atom": 0.4, "mean_Bader_charges_e": {"N": -1.73, "Ti": 1.73}}}, "over_the_voids": {"solution_energy_eV": {"count": 4, "mean": {"r²SCAN": 0.66, "PBEsol": 0.38, "RPBE": 0.65}, "r²SCAN's_range": [0.03, 1.48], "r²SCAN's_standard_error": 0.31, "methods'_agreement_beyond_0.05_eV": {"on_each_member's_sign": {"agree": 3, "disagree": 1}, "on_each_pair's_order": {"agree": 5, "disagree": 1}}}, "barrier_eV": {"count": 4, "mean": {"r²SCAN": 1.02, "PBEsol": 1.0, "RPBE": 0.92}, "r²SCAN's_range": [0.55, 1.47], "r²SCAN's_standard_error": 0.19, "methods'_agreement_beyond_0.05_eV": {"on_each_member's_sign": {"agree": 4, "disagree": 0}, "on_each_pair's_order": {"agree": 6, "disagree": 0}}}, "top_over_the_element_eV": {"count": 4, "mean": {"r²SCAN": 1.68, "PBEsol": 1.38, "RPBE": 1.57}, "r²SCAN's_range": [1.41, 2.03], "r²SCAN's_standard_error": 0.14, "methods'_agreement_beyond_0.05_eV": {"on_each_member's_sign": {"agree": 4, "disagree": 0}, "on_each_pair's_order": {"agree": 4, "disagree": 1, "too_close_to_tell": 1}}}}, "voids": [{"cell": 1, "solution_energy_eV": {"r²SCAN": 0.41, "PBEsol": 0.37, "RPBE": 0.46}, "barrier_eV": {"r²SCAN": 1.0, "PBEsol": 0.91, "RPBE": 0.93}, "top_over_the_element_eV": {"r²SCAN": 1.41, "PBEsol": 1.29, "RPBE": 1.39}, "end_over_start_eV": {"r²SCAN": 0.79, "PBEsol": 0.68, "RPBE": 0.66}, "log10_of_the_hop's_rate_per_s": {"100 °C": {"r²SCAN": -0.6, "PBEsol": 0.5, "RPBE": 0.3, "spread": 1.1}, "400 °C": {"r²SCAN": 5.7, "PBEsol": 6.3, "RPBE": 6.2, "spread": 0.6}}, "in_r²SCAN": {"start's_distance_from_the_void_Å": 1.0, "at_the_start": {"neighbours": {"N": {"count": 1, "shortest_Å": 1.43, "mean_Å": 1.43}, "Ti": {"count": 6, "shortest_Å": 2.2, "mean_Å": 2.45}}, "charge_e": -0.06, "volume_Å³": 10.6, "moment_μB": 0.0, "atoms_near": "N 0.98 -0.26 -1.01; Ti -1.60 1.44 0.44; Ti 0.99 1.89 -0.88; Ti 2.21 -0.65 0.73; Ti 0.48 -2.27 -0.82; Ti -2.15 -1.36 -0.43; N -0.86 -2.32 0.82; Ti 0.83 1.31 2.24; N 2.33 1.37 0.76; N -2.40 0.60 -1.37; N -2.51 -0.19 1.46; N -1.18 -1.87 -2.25; Ti 0.29 -0.45 -3.13; N -0.85 3.01 -0.62; N 1.89 -0.42 2.68; N 0.08 1.61 -2.93; Ti 2.68 -0.23 -2.08; N 2.05 -2.78 0.44; N -1.11 2.39 2.28; Ti 0.69 -2.84 2.01"}, "host_atoms_displaced_over_1_Å_at_the_start": {}, "rise_in_the_cell's_pressure_on_insertion_GPa": 0.82, "estimated_change_at_a_relaxed_volume_eV": {"solution_energy": -0.01, "barrier": 0.0}, "at_the_top": {"neighbours": {"N": {"count": 3, "shortest_Å": 1.47, "mean_Å": 1.61}, "Ti": {"count": 5, "shortest_Å": 2.24, "mean_Å": 2.42}}, "charge_e": 1.45, "volume_Å³": 4.1, "moment_μB": 0.0, "atoms_near": "N -1.23 -0.72 0.33; N 0.57 0.11 -1.36; N -0.01 1.76 0.65; Ti -0.67 0.33 2.11; Ti 2.01 0.64 0.77; Ti -1.01 1.60 -1.31; Ti -1.30 -1.42 -1.63; N 1.99 -1.50 0.45; Ti 1.35 -1.77 -1.70; N -0.25 -3.08 -0.81; Ti -1.34 -2.78 1.00; N -1.78 0.34 -2.72; Ti 0.17 0.33 -3.46; Ti -3.05 -0.78 1.58; N -2.50 1.36 2.08"}, "moving_most_across_the_top": "the guest", "at_the_end": {"neighbours": {"N": {"count": 3, "shortest_Å": 1.47, "mean_Å": 1.5}, "Ti": {"count": 4, "shortest_Å": 2.2, "mean_Å": 2.36}}, "charge_e": 1.97, "volume_Å³": 2.5, "moment_μB": 0.0}, "jump_Å": 2.28, "neighbours_left_behind": 5, "other_atoms_that_moved_over_1_Å": [], "band": [[0.0, 0.0], [0.4, 0.36], [0.8, 0.39], [0.8, 0.28], [0.9, 0.28], [1.4, 0.28], [1.7, 0.07], [1.8, 0.59], [2.1, 1.04], [2.3, 0.87]], "other_bands'_tops_eV": ["1.33", "1.34 (unfinished)", "1.47 (unfinished)", "1.51 (unfinished)"], "moved_with_spin": false, "rise_in_the_cell's_pressure_from_start_to_top_GPa": 0.13}}, {"cell": 1, "solution_energy_eV": {"r²SCAN": 1.48, "PBEsol": 1.29, "RPBE": 1.41}, "barrier_eV": {"r²SCAN": 0.55, "PBEsol": 0.77, "RPBE": 0.55}, "top_over_the_element_eV": {"r²SCAN": 2.03, "PBEsol": 2.07, "RPBE": 1.96}, "end_over_start_eV": {"r²SCAN": 0.06, "PBEsol": 0.13, "RPBE": 0.12}, "log10_of_the_hop's_rate_per_s": {"100 °C": {"r²SCAN": 5.4, "PBEsol": 2.5, "RPBE": 5.5, "spread": 3.0}, "400 °C": {"r²SCAN": 9.0, "PBEsol": 7.4, "RPBE": 9.1, "spread": 1.7}}, "in_r²SCAN": {"start's_distance_from_the_void_Å": 2.3, "at_the_start": {"neighbours": {"N": {"count": 2, "shortest_Å": 1.53, "mean_Å": 1.53}, "Ti": {"count": 5, "shortest_Å": 2.13, "mean_Å": 2.29}}, "charge_e": 0.6, "volume_Å³": 7.5, "moment_μB": 0.0, "atoms_near": "N 0.10 1.20 -0.95; N 0.89 -1.24 0.14; Ti -1.94 0.77 -0.43; Ti 1.73 -0.02 -1.43; Ti -0.84 -2.00 -0.68; Ti 1.25 -0.19 1.94; Ti 0.39 2.28 0.83; N 2.33 1.27 1.12; N -2.57 -1.13 -0.74; N -0.96 -1.52 2.41; N -0.15 1.44 2.64; Ti -1.73 0.22 2.82; N 1.15 -0.94 -3.05; Ti 0.68 -2.98 1.72; N -3.27 0.82 1.00; Ti 0.97 2.70 -2.09"}, "host_atoms_displaced_over_1_Å_at_the_start": {}, "rise_in_the_cell's_pressure_on_insertion_GPa": 1.11, "estimated_change_at_a_relaxed_volume_eV": {"solution_energy": -0.02, "barrier": -0.03}, "at_the_top": {"neighbours": {"N": {"count": 1, "shortest_Å": 1.44, "mean_Å": 1.44}, "Ti": {"count": 5, "shortest_Å": 2.03, "mean_Å": 2.26}}, "charge_e": -0.3, "volume_Å³": 10.2, "moment_μB": 0.0, "atoms_near": "N -0.25 0.68 -1.24; Ti -2.01 0.28 -0.08; Ti 1.73 -0.71 -1.04; Ti 0.87 -0.75 1.88; Ti 0.50 1.83 1.25; N 1.19 -2.23 0.55; Ti -0.69 -2.52 -0.32; N 2.38 0.65 1.56; Ti 1.02 2.12 -1.80; N -2.45 -1.66 -0.34; N -0.24 0.84 2.91; N 2.56 0.85 -1.92; N 1.18 -1.59 -2.72; N 1.48 3.08 -0.16; N -0.87 -2.03 2.67; Ti -1.59 1.00 -2.94; N -3.31 0.24 1.37"}, "moving_most_across_the_top": "the guest", "at_the_end": {"neighbours": {"N": {"count": 1, "shortest_Å": 1.47, "mean_Å": 1.47}, "Ti": {"count": 5, "shortest_Å": 2.11, "mean_Å": 2.27}}, "charge_e": -0.2, "volume_Å³": 10.0, "moment_μB": 0.0}, "jump_Å": 2.81, "neighbours_left_behind": 4, "other_atoms_that_moved_over_1_Å": [], "band": [[0.0, 0.0], [0.1, 0.27], [0.3, 0.24], [0.5, 0.28], [0.7, 0.5], [1.1, 0.24], [1.5, 0.15], [1.8, 0.21], [2.3, 0.4], [2.7, 0.19], [2.8, -0.04]], "other_bands'_tops_eV": ["0.50", "0.57", "0.57", "0.57", "0.60"], "moved_with_spin": false, "rise_in_the_cell's_pressure_from_start_to_top_GPa": 0.5}}, {"cell": 2, "solution_energy_eV": {"r²SCAN": 0.03, "PBEsol": -0.31, "RPBE": 0.22}, "barrier_eV": {"r²SCAN": 1.47, "PBEsol": 1.24, "RPBE": 1.2}, "top_over_the_element_eV": {"r²SCAN": 1.5, "PBEsol": 0.93, "RPBE": 1.42}, "end_over_start_eV": {"r²SCAN": 0.6, "PBEsol": 0.61, "RPBE": 0.25}, "log10_of_the_hop's_rate_per_s": {"100 °C": {"r²SCAN": -6.9, "PBEsol": -3.9, "RPBE": -3.3, "spread": 3.6}, "400 °C": {"r²SCAN": 2.1, "PBEsol": 3.8, "RPBE": 4.2, "spread": 2.1}}, "host_settled_in_another_run_by_eV": {"r²SCAN": 0.24}, "in_r²SCAN": {"start's_distance_from_the_void_Å": 0.6, "at_the_start": {"neighbours": {"N": {"count": 3, "shortest_Å": 1.49, "mean_Å": 1.52}, "Ti": {"count": 5, "shortest_Å": 2.51, "mean_Å": 2.65}}, "charge_e": 2.04, "volume_Å³": 2.9, "moment_μB": 0.0, "atoms_near": "N -1.41 -0.48 -0.12; N 1.19 -0.55 -0.72; N 0.13 1.42 0.63; Ti -0.93 0.70 2.23; Ti -1.88 1.49 -0.79; Ti 2.48 0.41 0.65; N -0.46 1.72 -2.12; Ti 0.97 2.44 -0.90; Ti -1.12 -2.30 1.23; Ti 1.99 -2.38 0.24; Ti 0.82 -2.24 -2.22; Ti -2.68 -1.09 -1.66; N -1.07 -1.79 -2.63; N -2.01 -1.03 2.50; N -2.74 1.44 1.47; Ti -0.39 0.10 -3.42; Ti -3.24 -0.40 1.09; Ti 2.65 0.22 -2.23; N 0.73 -2.80 1.95; Ti 1.56 -1.22 2.99"}, "host_atoms_displaced_over_1_Å_at_the_start": {"N": 1}, "rise_in_the_cell's_pressure_on_insertion_GPa": -1.16, "estimated_change_at_a_relaxed_volume_eV": {"solution_energy": 0.0, "barrier": 0.01}, "at_the_top": {"neighbours": {"N": {"count": 4, "shortest_Å": 1.47, "mean_Å": 1.66}, "Ti": {"count": 5, "shortest_Å": 2.27, "mean_Å": 2.6}}, "charge_e": 2.08, "volume_Å³": 2.1, "moment_μB": 0.0, "cell's_moment_μB": 0.4, "atoms_near": "N -1.08 0.64 0.77; N -0.47 -0.17 -1.52; N 0.49 -1.56 0.35; N 1.66 0.87 0.11; Ti 1.65 -0.65 -1.41; Ti -2.35 0.43 -0.83; Ti -0.70 -0.72 2.33; Ti -1.19 -2.30 -1.02; Ti 2.47 -0.87 1.16; Ti 0.11 1.79 -2.29; N 1.17 -1.09 2.98; Ti -1.60 3.02 0.26; N 1.86 0.70 -2.80; N 0.00 3.31 -0.99; Ti -2.75 1.06 1.92"}, "moving_most_across_the_top": "the guest", "at_the_end": {"neighbours": {"N": {"count": 3, "shortest_Å": 1.44, "mean_Å": 1.48}, "Ti": {"count": 4, "shortest_Å": 2.27, "mean_Å": 2.43}}, "charge_e": 2.09, "volume_Å³": 2.2, "moment_μB": 0.0, "cell's_moment_μB": 0.3}, "jump_Å": 2.59, "neighbours_left_behind": 6, "other_atoms_that_moved_over_1_Å": ["N 1.2"], "band": [[0.0, 0.0], [0.1, 0.15], [0.2, 0.14], [0.5, 0.18], [0.7, 0.1], [0.7, 0.04], [1.0, 0.59], [1.5, 0.7], [1.9, 1.56], [2.4, 0.81], [2.6, 0.72]], "other_bands'_tops_eV": ["1.56", "2.03", "2.12 (unfinished)", "2.28 (unfinished)", "2.59 (unfinished)"], "moved_with_spin": false, "rise_in_the_cell's_pressure_from_start_to_top_GPa": 0.93}}, {"cell": 2, "doubts": ["Some of these results are doubtful; see the notes after them."], "solution_energy_eV": {"r²SCAN": 0.71, "PBEsol": 0.18, "RPBE": 0.49}, "barrier_eV": {"r²SCAN": 1.06, "PBEsol": 1.07, "RPBE": 1.02}, "top_over_the_element_eV": {"r²SCAN": 1.77, "PBEsol": 1.25, "RPBE": 1.51}, "end_over_start_eV": {"r²SCAN": 0.08, "PBEsol": 0.19, "RPBE": 0.06}, "log10_of_the_hop's_rate_per_s": {"100 °C": {"r²SCAN": -1.4, "PBEsol": -1.6, "RPBE": -0.9, "spread": 0.7}, "400 °C": {"r²SCAN": 5.2, "PBEsol": 5.1, "RPBE": 5.5, "spread": 0.4}}, "host_settled_in_another_run_by_eV": {"r²SCAN": 0.33}, "in_r²SCAN": {"start's_distance_from_the_void_Å": 0.6, "at_the_start": {"neighbours": {"N": {"count": 3, "shortest_Å": 1.47, "mean_Å": 1.48}, "Ti": {"count": 4, "shortest_Å": 2.36, "mean_Å": 2.59}}, "charge_e": 2.23, "volume_Å³": 1.9, "moment_μB": 0.0, "atoms_near": "N -0.22 1.11 -0.95; N 0.83 -1.21 -0.18; N -0.80 -0.20 1.24; N 1.72 1.17 1.00; Ti -0.70 -2.15 0.66; Ti 2.03 -0.79 1.48; Ti 0.18 1.36 2.31; Ti 1.03 2.47 -0.18; Ti -0.85 0.69 -2.76; N -0.47 2.76 1.09; Ti -1.78 2.46 -0.58; Ti 2.45 -1.44 -1.32; N 2.45 0.38 -1.99; N -0.22 -1.25 -3.00; Ti -2.70 0.16 2.02; Ti -0.41 -1.03 3.35; Ti 3.37 1.05 -0.20; N -3.03 1.72 0.80"}, "host_atoms_displaced_over_1_Å_at_the_start": {"N": 2, "Ti": 1}, "rise_in_the_cell's_pressure_on_insertion_GPa": 1.74, "estimated_change_at_a_relaxed_volume_eV": {"solution_energy": -0.13, "barrier": -0.05}, "at_the_top": {"neighbours": {"N": {"count": 2, "shortest_Å": 1.36, "mean_Å": 1.36}, "Ti": {"count": 5, "shortest_Å": 2.6, "mean_Å": 2.69}}, "charge_e": 2.2, "volume_Å³": 2.4, "moment_μB": 0.0, "atoms_near": "N -0.44 1.23 -0.37; N 0.49 -1.24 0.29; N -0.80 -0.29 2.23; N 1.43 1.24 1.70; N 2.19 0.39 -1.28; Ti -1.22 0.73 -2.17; Ti -1.01 -2.05 1.35; N -0.57 -1.23 -2.30; Ti 1.45 -0.77 2.15; Ti 0.79 2.57 0.54; Ti 2.30 -1.45 -0.57; Ti -2.03 2.48 0.08; Ti 3.07 1.08 0.52; Ti -0.11 1.40 3.00; Ti 1.19 -0.20 -3.16; N -0.75 2.80 1.77; N -3.02 1.27 -1.35; N 0.40 1.61 -3.17"}, "moving_most_across_the_top": "the guest", "at_the_end": {"neighbours": {"N": {"count": 2, "shortest_Å": 1.42, "mean_Å": 1.42}, "Ti": {"count": 5, "shortest_Å": 2.19, "mean_Å": 2.53}}, "charge_e": 1.26, "volume_Å³": 5.5, "moment_μB": 0.0}, "jump_Å": 2.4, "neighbours_left_behind": 5, "other_atoms_that_moved_over_1_Å": ["N 1.1"], "band": [[0.0, 0.0], [0.1, 0.09], [0.8, 1.01], [1.3, 0.88], [1.4, 0.7], [1.5, 0.75], [1.9, 0.21], [2.1, -0.47], [2.4, -0.07], [2.4, 0.04]], "band's_warnings": ["neb_end_point"], "other_bands'_tops_eV": ["1.24 (unfinished)", "1.31 (unfinished)", "1.44 (unfinished)", "1.69 (unfinished)"], "moved_with_spin": false, "rise_in_the_cell's_pressure_from_start_to_top_GPa": 0.4}, "notes_on_the_results": {"doubts": ["Between its ends the band dips 0.5 eV below both, so the barrier isn't that of leaving the lowest state on the way."]}}], "run_times": ["a search for paths on the learned potential PET-MAD-S 1.6 (121 atoms): 5,898 s on 16 vCPUs (AMD EPYC).", "r²SCAN relaxations and elastic bands in our DFT code, for a guest in a void, 7 runs (121 atoms): 30 to 75 s each on one H100.", "searches for saddles and their ends with a learned potential, and not DFT, 6 runs (121 atoms): 123 to 216 s each on one shared H100.", "r²SCAN relaxations and elastic bands in our DFT code, for a guest in a void, 4 runs (121 atoms): 934 to 2,377 s each on 16 vCPUs (AMD EPYC 9755, Intel Xeon 6975P-C).", "searches for lower electronic states, and single points in r²SCAN, PBEsol and RPBE, in our DFT code, 4 runs (121 atoms): 87 to 124 s each on one H100.", "a search for paths on the learned potential PET-MAD-S 1.6 (121 atoms): 1,914 s on 4 vCPUs (Intel Xeon).", "r²SCAN relaxation of an element's crystal in our DFT code (12 atoms): 8 s on 8 vCPUs (AMD EPYC).", "PBEsol relaxation of an element's crystal in our DFT code (12 atoms): 7 s on 8 vCPUs (AMD EPYC).", "RPBE relaxation of an element's crystal in our DFT code (12 atoms): 7 s on 8 vCPUs (AMD EPYC).", "searches for lower electronic states, and single points in r²SCAN, PBEsol and RPBE, in our DFT code, 2 runs (120 atoms): 33 to 42 s each on one H200."]}